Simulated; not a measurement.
{"formula": "HfZrTiPd4As4", "space_group": "Pm", "property": "Seebeck coefficient against doping and temperature", "of": {"carriers": "holes"}, "method": {"name": "Boltzmann equation at a constant relaxation time, on r²SCAN's bands with spin–orbit coupling", "program": "The DFT code and BoltzTraP2 26.3.1", "known_error": "In our tests on six undoped semimetals at 300 K, it had the wrong sign in four, and missed the measured coefficients by 9 to 177 μV/K. In later tests with the DFT code on ScAs and WSi₂, whose bands overlap by over 1 eV, it had the right signs, and missed their small coefficients by up to 7 μV/K. Our only test on a doped crystal whose bands overlap by over 0.1 eV in r²SCAN was Cu₃SbSe₄, which is really a semiconductor, and there it missed measured coefficients by up to 340 μV/K."}, "notes": ["BoltzTraP2 interpolated the bands from 730 k-points that symmetry leaves distinct, and misses further points near the edges by about 2 meV.", "Each mass is that of one parabolic band with as many holes and the same conductivity or Seebeck coefficient. Those are of the holes alone, and count the undoped crystal's own among them.", "The values without an axis are for grains of all orientations side by side. In so low a symmetry the axes are the conductivity's principal ones, which are found anew at each doping and temperature.", "While one sign of carrier conducts, the coefficient depends on how the relaxation time changes with energy, and not on its length. The second set of values has scattering in proportion to the density of states, which in doped crystals missed measurements by more, nearly always falling short, and sometimes had the wrong sign. Among undoped semimetals it had the measured sign in CoSi, NbP, NbAs, TaAs and ScAs, but on r²SCAN's bands not in Fe₂VAl.", "Doping only moves the Fermi level in the static crystal's bands, which is crude at 10²¹ per cm³. Phonon drag and polarons are left out, and whether the crystal can be so doped or so heated isn't calculated."], "caution": "Some of these results are doubtful; see the notes after them.", "structure": {"cell": {"a": 6.504, "b": 3.872, "c": 7.668, "beta": 90.74}, "sites": [["Hf", "1a", 0, 0, 0], ["Zr", "1b", 0.0848, 0.5, 0.3807], ["Ti", "1b", 0.5811, 0.5, 0.5091], ["Pd", "1a", 0.3968, 0, 0.253], ["Pd", "1a", 0.9048, 0, 0.6326], ["Pd", "1b", 0.1773, 0.5, 0.7536], ["Pd", "1b", 0.6891, 0.5, 0.1215], ["As", "1a", 0.3235, 0, 0.5755], ["As", "1a", 0.7895, 0, 0.3206], ["As", "1b", 0.2882, 0.5, 0.0647], ["As", "1b", 0.7578, 0.5, 0.8056]], "relaxed_in": "r²SCAN", "starting_structure": "a calculated one from the Open Quantum Materials Database"}, "values": {"net_doping_per_cm3": [1e+18, 1e+19, 1e+20, 1e+21], "seebeck_coefficient_microvolt_per_K": {"300 K": [5, 6, 15, 35], "600 K": [15, 16, 25, 53], "900 K": [24, 25, 30, 61]}, "seebeck_coefficient_with_scattering_by_density_of_states_microvolt_per_K": {"300 K": [14, 14, 10, 14], "600 K": [25, 25, 24, 20], "900 K": [33, 33, 32, 24]}, "seebeck_coefficient_by_axis_microvolt_per_K": {"best conducting": {"300 K": [13, 13, 18, 44], "600 K": [34, 35, 42, 63], "900 K": [49, 50, 54, 72]}, "second": {"300 K": [4, 6, 24, 25], "600 K": [8, 9, 22, 47], "900 K": [16, 16, 23, 59]}, "third": {"300 K": [-18, -17, -12, 28], "600 K": [-25, -24, -18, 29], "900 K": [-27, -27, -22, 25]}}, "conductivity_over_relaxation_time_1e18_per_ohm_m_s": {"300 K": [13, 13, 13, 27], "600 K": [16, 16, 16, 26], "900 K": [20, 20, 20, 26]}, "conductivity_over_relaxation_time_by_axis_1e18_per_ohm_m_s": {"best conducting": {"300 K": [20, 20, 20, 42], "600 K": [23, 23, 24, 41], "900 K": [28, 28, 29, 42]}, "second": {"300 K": [13, 13, 13, 29], "600 K": [17, 17, 17, 27], "900 K": [20, 20, 21, 27]}, "third": {"300 K": [6.3, 6.3, 6.1, 11], "600 K": [8.4, 8.4, 8.2, 9.8], "900 K": [10, 10, 10, 11]}}, "undoped_seebeck_coefficient_microvolt_per_K": {"300 K": 5, "600 K": 14, "900 K": 24}, "undoped_seebeck_coefficient_with_scattering_by_density_of_states_microvolt_per_K": {"300 K": 14, "600 K": 25, "900 K": 33}, "undoped_seebeck_coefficient_by_axis_microvolt_per_K": {"best conducting": {"300 K": 13, "600 K": 34, "900 K": 49}, "second": {"300 K": 4, "600 K": 8, "900 K": 16}, "third": {"300 K": -18, "600 K": -25, "900 K": -27}}, "undoped_conductivity_over_relaxation_time_1e18_per_ohm_m_s": {"300 K": 13, "600 K": 16, "900 K": 20}, "undoped_conductivity_over_relaxation_time_by_axis_1e18_per_ohm_m_s": {"best conducting": {"300 K": 20, "600 K": 23, "900 K": 28}, "second": {"300 K": 13, "600 K": 17, "900 K": 20}, "third": {"300 K": 6.3, "600 K": 8.4, "900 K": 10}}, "undoped_carriers_of_each_sign_per_cm3": {"300 K": 1.6e+20, "600 K": 2.6e+20, "900 K": 4.4e+20}, "fermi_level_below_the_valence_band_top_eV": {"300 K": [0.12, 0.13, 0.14, 0.28], "600 K": [0.13, 0.13, 0.15, 0.27], "900 K": [0.14, 0.14, 0.15, 0.26]}, "conductivity_mass_in_electron_masses": {"300 K": [0.61, 0.61, 0.66, 1.0], "600 K": [0.79, 0.8, 0.83, 1.1], "900 K": [1.0, 1.0, 1.0, 1.3]}, "seebeck_mass_in_electron_masses": {"300 K": [0.85, 0.86, 0.93, 1.2], "600 K": [1.1, 1.1, 1.1, 1.1], "900 K": [1.1, 1.1, 1.2, 1.2]}, "highest_power_factor_over_relaxation_time_1e10_W_per_m_K2_s": {"300 K": 4.4, "600 K": 7.5, "900 K": 9.8}, "doping_at_that_power_factor_per_cm3": {"300 K": 7e+20, "600 K": 9e+20, "900 K": 1e+21}, "seebeck_coefficient_at_that_power_factor_microvolt_per_K": {"300 K": 44, "600 K": 55, "900 K": 61}, "overlap_of_these_bands_eV": 0.22}, "ground_state": {"method": "r²SCAN", "program": "dft", "energy_above_hull_meV_per_atom": 6, "magnetic_order": "none"}, "notes_on_the_results": {"notes": ["The undoped crystal's own electrons and holes change the coefficient by 10 μV/K or more up to 10²⁰ per cm³ at 300 K, up to 10²¹ at 600 K and up to 10²¹ at 900 K, and the second set's often at heavier doping and lower temperature too. Those values hang on the overlap, and on giving electrons and holes the same relaxation time. r²SCAN can close a real gap. HSE06 gives these bands no gap.", "The bands have an overlap of 0.22 eV, against an overlap of 0.22 eV without spin–orbit coupling. A narrow gap or an overlap can change much with the method, and these results with it.", "Within 0.3 eV of their top, the valence bands have maxima at a point near k = (0.43, 0, −0.13) (2 valleys). Here k is in the reciprocal axes of the conventional cell. Valleys with a barrier of under 15 meV between them count as one.", "If the real crystal has a gap, even HSE06 may leave it too narrow or closed, since the structure was relaxed without one, which can move the bonds that set it.", "The undoped values hang on the overlap, and the coefficient above all on the assumption that electrons and holes have the same relaxation time.", "The highest power factor is sought among the dopings of 10¹⁷ to 10²¹ per cm³ that give the coefficient the carriers' own sign, and leave the Fermi level within 0.5 eV of the overlap. At 900 K it is still rising at one of those limits. At 300, 600 and 900 K its coefficient is under 100 μV/K in size, so the carriers' own conduction of heat would leave a poor thermoelectric."]}, "run_times": {"this_property": ["r²SCAN+SOC single point with band energies, 6 runs (11 atoms, 280 k-points): from 82 s (bands at 130 k-points) to 6.8 min (bands at 187 k-points) on 16 vCPUs, summing to 20 min.", "BoltzTraP2, band interpolation and Boltzmann transport (11 atoms, 20 bands, 730 irreducible k-points): 38 s on 4 vCPUs (Intel Xeon).", "BoltzTraP2, band interpolation and search for valleys (11 atoms, 20 bands, 730 irreducible k-points): 26 s on 4 vCPUs (Intel Xeon).", "Together these used 5.5 vCPU-hours."]}}